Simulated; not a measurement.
{"formula": "Eu6IO12", "space_group": "R-3", "property": "orbital make-up of the electronic states", "method": {"name": "r²SCAN, with Löwdin's projections of the states", "program": "our DFT code", "known_error": "In our tests on 61 crystals, our DFT code and VASP agreed within 0.05 eV on a centre and 1 point on a share nine times in ten, but another choice of orbitals often changes a share by 10 to 60% of itself, and typically moves a centre by 0.1 eV, or by 0.3 for an early metal's d and 0.7 for a metal's p."}, "notes": ["Our DFT code projects the states on free atoms' orbitals, made orthogonal by Löwdin's method, and our own script averages over energy, so counts and shares are approximate.", "A shell's centre is the mean energy of the middle 80% of its filled states, over all its element's atoms, and its marks are the means around their 10% and 90% points. Its count includes its share of the bonds, so a formally empty shell has one too.", "What a shell has below the lowest energy that is counted, as in the 2s bands of N, O and F, is left out, so its count can be short.", "Energies are from the Fermi level, and states are counted down to −12 eV. A shell may have gaps between its marks, so its centre is a mean and needn't be a level. Weight in a distant band can pull a mark far out, and the centre too.", "Densities of states are of both spins, and are converged to about 5%, except beside narrow peaks and in dips. Those at the Fermi level are averaged over about 0.1 eV, so beside a steep edge they take in its tail.", "The rest of the states lies in shells that aren't named, such as most elements' outer s, or in no orbital, as between the atoms. Most metals' empty p shells aren't projected on, so their neighbours' counts and shares take in part of that weight.", "The d shell of Eu is wide enough to take in part of the neighbours' states, so its weight in the filled states and at the Fermi level can be too high.", "These states are calculated without spin–orbit coupling, which would split Eu 4f and I 5p.", "The remaining notes are on the crystal's structure and ground state.", "r²SCAN can make the volume of a compound of divalent Eu 5% too small. It also binds trivalent Eu too weakly, by about 0.6 eV for each Eu atom beyond its usual error, in our test against measurement.", "r²SCAN can choose the wrong magnetic order in a metal."], "caution": "The crystal's structure or ground state is in some doubt; see the notes after the results.", "structure": {"cell": {"a": 10.005, "c": 9.668}, "sites": [["Eu", "18f", 0.0423, 0.2517, 0.6455], ["I", "3a", 0, 0, 0], ["O", "18f", 0.0322, 0.227, 0.4029], ["O", "18f", 0.0435, 0.1765, 0.8921]], "relaxed_in": "r²SCAN", "starting_structure": "a guess, made by putting other elements into another crystal's structure, and relaxing or resizing it with learned potentials"}, "values": {"filled_shells": {"Eu 5d": {"electrons_per_atom": 1.1, "centre_eV": -3.72, "lower_mark_eV": -5.2, "upper_mark_eV": -2.5}, "Eu 4f": {"electrons_per_atom": 6.3, "centre_eV": -1.07, "lower_mark_eV": -2.1, "upper_mark_eV": -0.6}, "I 5p": {"electrons_per_atom": 1.5, "centre_eV": -7.84, "lower_mark_eV": -8.0, "upper_mark_eV": -7.7}, "O 2p": {"electrons_per_atom": 4.8, "centre_eV": -3.48, "lower_mark_eV": -5.7, "upper_mark_eV": -2.2}}, "states_at_the_fermi_level_per_eV_per_atom": 0.56, "mean_states_per_eV_per_atom_in_ranges_from_the_fermi_level": {"−1.5 to 0 eV": 1.05, "−0.3 to 0 eV": 0.17, "0 to 0.3 eV": 0.57, "0 to 1.5 eV": 0.2}, "shares_at_the_fermi_level_percent": {"Eu 4f": 90, "O 2p": 6, "Eu 5d": 2, "the rest": 2}, "states_at_the_fermi_level_per_eV_per_atom_of_its_element": {"Eu 5d": 0.037, "Eu 4f": 1.6, "I 5p": 0.014, "O 2p": 0.053}}, "ground_state": {"method": "r²SCAN", "program": "our DFT code", "energy_above_hull_meV_per_atom": 0, "magnetic_order": "ferromagnetic"}, "notes_on_the_results": {"notes": ["Within 1.5 eV of the Fermi level the density of states, per eV and atom and averaged over about 0.1 eV, is highest (3.76) at −0.85 eV. It stays above half of that from −0.97 to −0.73 eV. Unaveraged, it is under 0.002, as in a gap or a very light band, from about +0.48 to +1.08 eV.", "The remaining notes are on the crystal's structure and ground state.", "Its Eu has a moment of about 6 μB, which marks it as trivalent, or nearly so. The real trivalent ion has no moment in its ground state, since its orbital moment, which is left out here, cancels its spin. r²SCAN also puts its one empty majority-spin 4f level at or just above the Fermi level, which closes any real gap or makes it far too narrow.", "r²SCAN puts europium's filled 4f states too high, which often closes a gap, and then makes its magnetic order unreliable. In that functional the crystal's electrons nearly fill whole bands, so the real one may well be a semiconductor."]}, "run_times": {"this_property": ["Our DFT code, r²SCAN single point with density of states (19 atoms, 6×6×6 k-mesh, 10×10×10 k-mesh for the density of states, spin-polarised): 2.5 min on 16 vCPUs (Intel Xeon)."]}}